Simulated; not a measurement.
{"formula": "RbNpTiO5", "space_group": "C2/c", "property": "magnetic ground state among collinear orders", "method": {"name": "r²SCAN", "program": "dft", "known_error": "On compounds of Ce, Yb and the actinides in our tests, it told rightly whether a magnet has a net moment or is an antiferromagnet in 29 of 41, and gave moments to 30 of 43 that have no magnetic order."}, "notes": ["The moments are spins alone, and a site's is that within a sphere whose radius is about 0.4 of its atom's shortest bond.", "A label such as O1 counts that element's sites, in the structure's order.", "The values with spin–orbit coupling rest on a further run, with no atom moved and the spins started along c. All the others leave it out. A small change in an actinide's spin doesn't show that the coupling matters little.", "A partly filled 5f shell has several states in r²SCAN, and a calculation can end in one that is up to 0.1 eV per atom above the lowest, with another gap and another ranking of the magnetic orders.", "The moments on neptunium are the spins alone, without the orbital moment, which opposes the spin and is usually as large or larger. The real moments on neptunium, and their order, may be quite different, or they may vanish.", "r²SCAN puts the filled 5f levels of neptunium too high and the empty ones too low, so the real gap may be much wider than r²SCAN's, as it was by 1.5 to 2 eV in our tests of three dioxides.", "With spin–orbit coupling a gap in r²SCAN is usually too narrow, so it needn't be nearer the real one than the gap without."], "caution": "Some of these results are doubtful; see the notes after them.", "values": {"magnetic_order": "ferromagnetic", "kind_of_order_is_decided_in_this_method": false, "net_moment_μB_per_formula_unit": 2.0, "magnetisation_T": 0.17, "site_moments_μB": {"Np": 1.79, "O1": -0.09, "O2": -0.05}, "with_spin_orbit": {"sizes_of_spin_moments_μB": {"Np": 1.65}, "net_spin_moment_μB_per_formula_unit": 1.89}, "without_it_on_the_same_k_points": {"sizes_of_spin_moments_μB": {"Np": 1.79}, "net_spin_moment_μB_per_formula_unit": 2.0}, "list_of_orders": [{"order": "parallel spins", "energy_meV_per_magnetic_atom": 0}, {"order": "spins opposed in none of the Np–Np pairs at 3.99 Å and half at 6.24 Å", "energy_meV_per_magnetic_atom": 0.1}, {"order": "spins opposed in none of the Np–Np pairs at 3.99 Å and all at 6.24 Å", "energy_meV_per_magnetic_atom": 0.3}, {"order": "spins opposed in half of the Np–Np pairs at 3.99 Å and none at 6.24 Å", "energy_meV_per_magnetic_atom": 3.9}, {"order": "spins opposed in all of the Np–Np pairs at 3.99 Å and all at 6.24 Å", "energy_meV_per_magnetic_atom": 6.7}]}, "structure": {"cell": {"a": 7.58, "b": 9.911, "c": 7.984, "beta": 115.6}, "sites": [["Rb", "4e", 0, 0.3359, 0.25], ["Np", "4a", 0, 0, 0], ["Ti", "4e", 0, 0.6935, 0.25], ["O", "4e", 0, 0.0586, 0.25], ["O", "8f", 0.0843, 0.1967, 0.6091], ["O", "8f", 0.1952, 0.4163, 0.8946]], "relaxed_in": "r²SCAN", "starting_structure": "a calculated one from the Alexandria database"}, "ground_state": {"method": "r²SCAN", "program": "dft", "energy_above_hull_meV_per_atom": 77}, "notes_on_the_results": {"notes": ["By their coarse meshes of k-points, the list's energies can be several meV off.", "The magnetic order is undecided, since the lowest states are too close to rank with confidence. One of them has opposed spins and no net moment, and the values are for another. The pairs that O bridges at over 140° are Np–O–Np at 3.99 Å (148°).", "This is the lowest state found from ten collinear starts. The list's distances and energies, per Np, are from rougher runs with fewer k-points, on the structure relaxed from parallel spins. With the full k-points, and relaxed only where that promised a gain, the best other state lies 0.1 meV per Np higher. The gap depends on the order: in r²SCAN and on the same k-points, another state, with opposed spins and no net moment, has a gap that is 0.11 eV wider. In the rougher runs, an opposed order at +3.9 meV per Np has a gap in r²SCAN that is 0.19 eV wider than parallel spins'. The list leaves out further states, from +3.9 up."]}}